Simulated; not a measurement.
{"formula": "Ti3VN4", "space_group": "Pm-3m", "property": "magnetic moments under pressure", "method": {"name": "r²SCAN, from cells of slightly less and more volume with the shape and atoms relaxed, at 0 K", "program": "dft", "known_error": "In our tests of r²SCAN on three strongly magnetic metals, the net moment's fall with pressure was within 12% of the measured one in two of them, but three times too small in YFe₂, and in 29 crystals whose d ln m/d ln V was 1 or more, another meta-GGA found no magnetic order in half, and typically differed by a factor of two in the rest."}, "notes": ["The remaining notes are on the crystal's structure and ground state.", "r²SCAN can give a metal moments that are too large, or that the real one lacks, and can choose the wrong order."], "values": {"log_moment_slope_with_log_volume": 0.93, "hydrostatic_bulk_modulus_GPa": 288}, "structure": {"cell": {"a": 4.22}, "sites": [["Ti", "3c", 0, 0.5, 0.5], ["V", "1a", 0, 0, 0], ["N", "1b", 0.5, 0.5, 0.5], ["N", "3d", 0.5, 0, 0]], "relaxed_in": "r²SCAN", "starting_structure": "an ordered model of a disordered alloy, made by putting other elements into a structure from the Materials Project or the Crystallography Open Database and relaxing it with the learned potential PET-OMat"}, "ground_state": {"method": "r²SCAN", "program": "dft", "energy_above_hull_meV_per_atom": 1, "magnetic_order": "antiferromagnetic"}, "notes_on_the_results": {"notes": ["With 2% less and more volume (steps of 0.02 in ln V), and the shape and atoms relaxed, in the same magnetic order, the pressure changes by +6.00 and −5.51 GPa, which is a bulk modulus of 288 GPa.", "The integral of the spin density's size, which is 0.29 μB per atom, changes by −1.89% when squeezed and by +1.82% when stretched, so d ln m/d ln V is 0.93."]}, "run_times": {"this_property": ["r²SCAN relaxation in a fixed cell, 3 runs (16 atoms, 9×9×9 k-mesh, spin-polarised, 1 step): 8 to 9 s each on 16 vCPUs (AMD EPYC), summing to 26 s."]}}